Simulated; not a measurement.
{"material": "amorphous SiO₂/largely crystalline HfO₂ with an oxide layer of 75% Sn and 25% Y", "family": "dipole layers between amorphous silica and largely crystalline hafnia", "design": {"dopant": "Sn", "codopant": "Y", "share": 25}, "added_cations_1e14_per_cm2": {"Sn": 5.44, "Y": 1.81}, "method": "Learned potentials made this structure. NEP89 quenched the two films, and PET-MAD relaxed them, and then, with every mass set to 25 u, melted the middle of the stack at 5000 K, held it at 3200 K for 4.5 ps, cooled it to 1400 K in 9 ps and then to 100 K, and relaxed it. r²SCAN at 500 eV (PAW, Γ point, dipole correction) then relaxed it for up to 12 steps, towards 0.12 eV/Å. Atoms tagged 0 stayed where the potentials put them, and those tagged 2 moved as one body. The undoped stacks' and crystalline oxides' values were calculated beforehand in the DFT code, with the same PAW files. A threshold shift is the vacuum step of a blank, which is the same stack with a layer of HfO₂, less this stack's.", "check_against_measurements": "This method missed its check: for six elements, differences between mean shifts were 0.32 V off, where 0.25 was allowed and predicting no change gives 0.44. That supports a large change's direction, and not its size. The other quantities are unchecked. No measured shift was compared for Sn. Measured with Y alone, in other stacks: −0.14 V for 0.1 nm of its oxide, and −0.22 V for 0.7 nm (Zheng et al., IEEE Transactions on Electron Devices, 2022).", "limits": "There is no silicon channel, gate metal or fixed charge, and the layer was put at the interface by hand. The potentials have no explicit long-range electrostatics. PET-MAD's energies favour large dipoles more than r²SCAN's do, so it probably exaggerates differences between layers. The slab's free faces can set its gap. The melt's height is fixed by an assumed volume for each oxide, which the added thickness mostly repeats.", "note": "This is one small glass. Its step scatters from glass to glass by 0.6 to 1.2 V, depending on the layer, so only the mean of many is a prediction. A state's shares are as the DFT code divides it among the atoms, and another division would give other shares.", "zero_of_the_shifts": "The blank only adds HfO₂ to HfO₂, which should shift nothing, yet its vacuum step lies 0.26 ± 0.05 V from that of the stack with no layer, for an unknown cause. So the zero of these shifts is unsure by about that much, and those from the blank were mostly more negative than the measured ones. This layer's mean shift is negative from the blank and positive from the stack with no layer, so the calculation doesn't show which way it moves a threshold.", "threshold_shift_of_all_cells_V": {"mean": -0.056, "standard_error": 0.067, "cells": 123, "mean_from_the_stack_with_no_layer": 0.187}, "r2SCAN": {"vacuum_step_hafnia_less_silica_eV": -1.456, "slab_gap_eV": 2.854, "highest_filled_state_shares": {"O": 0.53, "Si": 0.01, "Hf": 0.01, "Sn": 0.44, "Y": 0.01}, "lowest_empty_state_shares": {"O": 0.56, "Si": 0.01, "Hf": 0.08, "Sn": 0.33, "Y": 0.02}, "threshold_shift_V": 0.041, "largest_force_left_eV_per_angstrom": 0.631, "dopants": {"Sn": {"effective_coordination_number": 4.85, "oxygen_bond_angstrom": 2.072, "share_of_its_oxygens_on_Si": 0.12, "share_of_its_oxygens_on_Hf": 0.75}, "Y": {"effective_coordination_number": 5.5, "oxygen_bond_angstrom": 2.296, "share_of_its_oxygens_on_Si": 0.08, "share_of_its_oxygens_on_Hf": 0.75}}, "Si_O_Si_bridges": 44, "oxygens_on_one_Si": 8, "O_O_bonds": 1}, "structure_from_the_learned_potentials": {"cell_angstrom": [10.5, 10.5, 29.0], "elements": "O O O O O Si Si O Si Si Si O Si Si O O O Si O Si Si O O Si Si Si O O O O O Si O O O O O O O O Si O O O Si O O O O O O O O Si O O O Si Si O Si Si Si O Si O Si O O O O O Hf O O O Hf O Hf O O O O O O O Hf O O O Hf Hf O O O O Hf O O O O O O Hf Hf O Hf O Hf O O Hf O O Hf Hf O O Hf O Hf O Hf O Hf O Hf O O Hf O Hf O O Hf O O O O O O O Hf Hf Sn O Sn O Y Sn O O O O O O Sn Sn O Sn O O O O O O Y", "tags": "10101100000011110010110100110001001100111010000101011100101101001011011021122222121211221221222121211111111222211122211221121112221212122121121111111111111111111111111", "positions_angstrom": [[9.932, 7.88, 10.942], [6.463, 9.793, 5.114], [7.422, 5.253, 12.217], [7.145, 3.904, 5.494], [3.524, 7.802, 9.988], [9.342, 0.88, 8.882], [5.062, 9.721, 5.952], [4.737, 3.018, 6.038], [2.286, 0.317, 6.031], [1.471, 7.931, 7.3], [6.609, 5.971, 8.387], [3.157, 4.156, 7.768], [3.392, 6.409, 10.831], [9.007, 4.89, 11.955], [1.076, 8.158, 8.88], [4.816, 5.781, 11.337], [5.326, 6.929, 8.012], [5.747, 4.28, 6.229], [2.537, 6.702, 12.145], [3.699, 2.698, 7.227], [0.441, 8.939, 10.148], [4.928, 1.841, 11.079], [3.79, 0.089, 5.395], [5.878, 1.346, 12.367], [8.681, 3.822, 6.062], [6.807, 9.943, 8.381], [10.065, 10.214, 9.729], [6.703, 10.465, 11.969], [4.597, 8.189, 5.842], [6.177, 4.528, 7.78], [0.676, 4.201, 8.406], [3.855, 1.681, 9.879], [8.748, 3.639, 7.682], [8.982, 10.395, 5.174], [9.731, 6.148, 12.877], [6.934, 6.043, 9.914], [1.889, 9.407, 6.743], [8.011, 6.479, 7.666], [9.712, 2.272, 9.619], [7.713, 0.718, 8.86], [2.182, 4.097, 9.06], [4.516, 2.015, 8.446], [1.576, 4.245, 13.985], [9.978, 0.842, 7.39], [9.97, 1.032, 5.775], [5.452, 10.163, 7.491], [8.366, 7.775, 5.351], [2.554, 2.73, 9.922], [2.732, 6.909, 7.048], [8.37, 8.273, 14.557], [0.962, 0.732, 5.167], [2.523, 1.932, 15.282], [3.354, 0.13, 9.756], [9.427, 7.752, 13.488], [9.45, 2.54, 5.415], [2.49, 1.681, 6.905], [6.513, 7.728, 11.913], [7.912, 9.303, 5.692], [6.037, 9.163, 11.326], [6.353, 9.149, 9.718], [9.066, 6.73, 6.406], [6.384, 6.195, 11.406], [4.341, 6.862, 6.702], [4.889, 5.607, 5.798], [3.233, 9.279, 10.648], [9.337, 5.275, 5.724], [9.702, 3.784, 9.029], [7.059, 2.385, 12.719], [0.046, 7.358, 6.736], [2.526, 5.356, 9.981], [9.345, 4.765, 10.316], [7.828, 9.237, 7.326], [9.53, 9.379, 22.346], [6.018, 0.536, 19.158], [9.335, 5.861, 20.263], [0.143, 0.63, 22.067], [6.862, 7.629, 23.438], [5.711, 2.379, 23.877], [4.271, 2.378, 22.357], [2.902, 9.371, 23.819], [3.993, 4.138, 18.195], [0.458, 5.88, 23.883], [6.818, 2.553, 19.993], [5.711, 5.883, 23.877], [10.275, 9.527, 16.23], [9.278, 2.229, 20.13], [6.863, 4.13, 23.443], [2.901, 5.874, 23.831], [9.203, 7.347, 18.044], [0.144, 4.128, 22.07], [9.528, 2.38, 22.349], [2.836, 7.472, 19.677], [2.865, 0.628, 21.872], [5.391, 4.128, 22.061], [2.902, 2.37, 23.836], [1.535, 5.907, 19.93], [9.529, 5.88, 22.346], [1.502, 2.443, 20.062], [0.459, 2.377, 23.886], [9.352, 4.191, 18.306], [3.994, 2.37, 20.144], [3.639, 9.411, 20.026], [2.392, 9.729, 15.804], [5.363, 2.355, 18.576], [8.167, 9.766, 16.124], [2.609, 6.769, 15.162], [8.243, 7.638, 19.723], [5.392, 7.626, 22.051], [4.274, 5.876, 22.356], [2.868, 7.616, 21.871], [8.15, 2.383, 23.815], [7.943, 4.213, 19.713], [5.448, 2.326, 16.429], [6.839, 5.969, 19.534], [1.611, 7.625, 23.456], [1.609, 4.124, 23.462], [8.119, 4.129, 21.858], [9.158, 9.431, 20.261], [1.505, 6.199, 13.672], [8.118, 0.634, 21.858], [6.859, 0.63, 23.44], [6.644, 3.978, 18.029], [2.65, 0.788, 19.621], [8.15, 9.38, 23.807], [0.066, 5.932, 18.382], [1.351, 4.095, 18.229], [7.968, 0.577, 19.695], [2.866, 4.117, 21.878], [0.46, 9.377, 23.884], [4.276, 9.376, 22.349], [0.253, 2.497, 16.526], [1.611, 0.626, 23.458], [1.52, 7.777, 18.198], [0.147, 7.63, 22.062], [2.657, 4.167, 19.793], [5.711, 9.379, 23.87], [8.151, 5.883, 23.81], [0.422, 7.878, 14.157], [8.121, 7.627, 21.855], [4.323, 7.571, 18.191], [4.074, 5.84, 20.154], [5.389, 0.63, 22.055], [0.072, 2.466, 18.548], [5.304, 5.746, 18.246], [0.947, 0.688, 15.98], [6.756, 8.716, 19.173], [1.767, 2.273, 13.152], [0.567, 5.975, 16.421], [4.349, 0.57, 15.526], [1.29, 8.011, 16.161], [4.446, 9.341, 11.718], [4.885, 1.103, 13.596], [8.554, 0.53, 17.816], [9.332, 8.638, 12.063], [8.254, 3.724, 15.108], [1.68, 9.32, 11.144], [5.16, 9.451, 18.306], [8.715, 2.229, 13.853], [3.889, 0.703, 17.971], [6.582, 3.9, 15.984], [0.079, 1.365, 14.084], [6.02, 9.685, 16.497], [8.02, 0.709, 14.943], [9.596, 3.542, 12.593], [1.183, 0.693, 18.244], [5.636, 5.596, 16.267], [1.918, 4.033, 16.123]]}, "structure_after_r2SCAN": {"cell_angstrom": [10.5, 10.5, 29.0], "elements": "O O O O O Si Si O Si Si Si O Si Si O O O Si O Si Si O O Si Si Si O O O O O Si O O O O O O O O Si O O O Si O O O O O O O O Si O O O Si Si O Si Si Si O Si O Si O O O O O Hf O O O Hf O Hf O O O O O O O Hf O O O Hf Hf O O O O Hf O O O O O O Hf Hf O Hf O Hf O O Hf O O Hf Hf O O Hf O Hf O Hf O Hf O Hf O O Hf O Hf O O Hf O O O O O O O Hf Hf Sn O Sn O Y Sn O O O O O O Sn Sn O Sn O O O O O O Y", "tags": "10101100000011110010110100110001001100111010000101011100101101001011011021122222121211221221222121211111111222211122211221121112221212122121121111111111111111111111111", "positions_angstrom": [[9.97, 7.744, 10.882], [6.463, 9.793, 5.114], [7.194, 5.125, 12.162], [7.145, 3.904, 5.494], [3.442, 7.793, 9.936], [9.327, 0.848, 8.872], [5.062, 9.721, 5.952], [4.737, 3.018, 6.038], [2.286, 0.317, 6.031], [1.471, 7.931, 7.3], [6.609, 5.971, 8.387], [3.157, 4.156, 7.768], [3.304, 6.416, 10.799], [8.752, 4.673, 11.899], [1.071, 8.162, 8.867], [4.729, 5.75, 11.209], [5.326, 6.929, 8.012], [5.747, 4.28, 6.229], [2.512, 6.7, 12.158], [3.699, 2.698, 7.227], [0.399, 8.901, 10.13], [4.864, 1.854, 11.051], [3.79, 0.089, 5.395], [5.558, 1.268, 12.446], [8.681, 3.822, 6.062], [6.807, 9.943, 8.381], [9.968, 10.138, 9.726], [6.567, 10.506, 12.018], [4.597, 8.189, 5.842], [6.177, 4.528, 7.78], [0.676, 4.201, 8.406], [3.806, 1.672, 9.85], [8.748, 3.639, 7.682], [8.982, 10.395, 5.174], [9.52, 5.922, 12.755], [6.938, 6.1, 9.909], [1.889, 9.407, 6.743], [8.011, 6.479, 7.666], [9.762, 2.223, 9.597], [7.696, 0.739, 8.837], [2.169, 4.098, 9.045], [4.516, 2.015, 8.446], [1.235, 4.016, 13.683], [9.978, 0.842, 7.39], [9.97, 1.032, 5.775], [5.452, 10.163, 7.491], [8.366, 7.775, 5.351], [2.525, 2.73, 9.891], [2.732, 6.909, 7.048], [8.066, 7.99, 14.323], [0.962, 0.732, 5.167], [2.04, 1.658, 15.038], [3.299, 0.125, 9.707], [9.188, 7.524, 13.294], [9.45, 2.54, 5.415], [2.49, 1.681, 6.905], [6.395, 7.703, 11.909], [7.912, 9.303, 5.692], [5.992, 9.167, 11.323], [6.369, 9.168, 9.733], [9.066, 6.73, 6.406], [6.273, 6.184, 11.358], [4.341, 6.862, 6.702], [4.889, 5.607, 5.798], [3.171, 9.272, 10.593], [9.337, 5.275, 5.724], [9.706, 3.733, 9.01], [6.502, 2.352, 13.232], [0.046, 7.358, 6.736], [2.413, 5.367, 9.976], [9.239, 4.638, 10.31], [7.828, 9.237, 7.326], [8.785, 9.089, 21.989], [5.625, 0.307, 18.413], [8.566, 5.591, 19.896], [-0.602, 0.339, 21.71], [6.117, 7.338, 23.08], [4.965, 2.089, 23.519], [3.526, 2.087, 22.0], [2.157, 9.08, 23.462], [3.163, 3.838, 17.726], [-0.287, 5.589, 23.525], [6.041, 2.278, 19.711], [4.966, 5.592, 23.519], [9.811, 9.237, 16.0], [8.55, 2.03, 19.827], [6.118, 3.84, 23.085], [2.156, 5.584, 23.473], [8.414, 7.131, 17.682], [-0.601, 3.837, 21.713], [8.782, 2.089, 21.992], [2.175, 7.165, 19.352], [2.12, 0.337, 21.514], [4.646, 3.837, 21.704], [2.157, 2.079, 23.478], [0.797, 5.617, 19.532], [8.784, 5.589, 21.988], [0.732, 2.1, 19.664], [-0.286, 2.086, 23.529], [8.595, 3.897, 17.947], [3.262, 2.066, 19.751], [2.982, 9.117, 19.718], [1.921, 9.4, 15.508], [4.688, 2.045, 18.216], [7.763, 9.351, 15.89], [2.15, 6.305, 15.132], [7.457, 7.354, 19.394], [4.647, 7.335, 21.694], [3.528, 5.585, 21.999], [2.123, 7.325, 21.514], [7.404, 2.093, 23.457], [7.189, 3.929, 19.355], [4.859, 1.977, 16.082], [6.09, 5.704, 19.072], [0.866, 7.334, 23.099], [0.864, 3.834, 23.105], [7.373, 3.839, 21.5], [8.456, 9.139, 19.9], [1.269, 5.977, 13.44], [7.373, 0.343, 21.5], [6.114, 0.34, 23.083], [5.896, 3.667, 17.676], [1.965, 0.494, 19.274], [7.404, 9.09, 23.45], [-0.714, 5.621, 18.021], [0.548, 3.791, 17.855], [7.346, 0.35, 19.397], [2.121, 3.827, 21.521], [-0.286, 9.087, 23.526], [3.53, 9.085, 21.991], [-0.405, 2.207, 16.038], [0.866, 0.335, 23.101], [0.858, 7.612, 17.956], [-0.599, 7.34, 21.705], [1.856, 3.844, 19.404], [4.966, 9.089, 23.513], [7.405, 5.593, 23.452], [0.188, 7.696, 13.918], [7.375, 7.337, 21.498], [3.667, 7.272, 17.827], [3.345, 5.487, 19.762], [4.644, 0.339, 21.698], [-0.755, 2.066, 18.082], [4.551, 5.4, 17.781], [0.481, 0.392, 15.649], [5.929, 8.506, 19.188], [1.394, 1.994, 12.924], [-0.081, 5.795, 16.137], [3.849, 0.172, 15.272], [0.81, 7.723, 15.95], [4.389, 9.302, 11.643], [4.328, 0.821, 13.377], [8.327, 0.513, 17.643], [9.09, 8.403, 11.871], [7.869, 3.538, 15.221], [1.628, 9.326, 11.121], [4.545, 9.125, 17.992], [8.441, 2.064, 14.002], [3.304, 0.326, 17.673], [5.97, 3.529, 15.566], [-0.313, 0.978, 13.74], [5.569, 9.239, 16.222], [7.703, 0.41, 14.867], [9.156, 3.271, 12.549], [0.648, 0.483, 17.764], [4.931, 5.18, 15.812], [1.43, 3.806, 15.884]]}, "run_times": ["melt and quench of 2 cells with the learned potential PET-MAD, 64 runs (167 atoms): 2,192 to 5,399 s each on 4 vCPUs (AMD EPYC, Intel Xeon).", "r²SCAN relaxation, 127 runs (167 atoms): 117 to 1,279 s each on 16 vCPUs (AMD EPYC, Intel Xeon).", "HSE06 single point, 4 runs (167 atoms): 496 to 995 s each on 16 vCPUs (AMD EPYC, Intel Xeon)."]}